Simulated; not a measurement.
{"formula": "CsTlThCl6", "space_group": "P-31c", "property": "relaxed structure and formation energy", "method": {"name": "r²SCAN+rVV10", "program": "our DFT code"}, "notes": ["A learned potential took the relaxation's first steps, and DFT finished it. No distortion of lower symmetry was looked for, except any that an order of spins or orbitals brings, so the crystal may be unstable against one.", "The values with spin–orbit coupling rest on a further run, with no atom moved. All the others leave it out. In our tests on ThN and ThTe, the coupling raised the formation energy by 0.01 eV per atom in our DFT code, but by 0.06 and 0.03 in VASP.", "The hull is built from a list of measured and predicted phases of these elements, in the same method. Most of those were relaxed by a learned potential and then loosely by DFT, which in a few left the potential's cell as it was.", "In our tests the cohesive energies of Th to Cm missed by up to 1 eV per atom.", "Without spin–orbit coupling, which lowers free atoms of Tl, Pb, Bi and Po, the cohesive energy is too high.", "The formation energy is relative to bcc Cs, hcp Tl, fcc Th and Cl₂ molecules.", "Our list of phases has no other structure of this formula, so none was compared.", "Thorium has no stable isotope, so this crystal is radioactive.", "Without spin–orbit coupling, the gap in r²SCAN+rVV10 of a halide of Tl or Pb is typically about 10% too narrow.", "With spin–orbit coupling a gap in r²SCAN+rVV10 is usually too narrow, so it needn't be nearer the real one than the gap without."], "structure": {"cell": {"a": 8.313, "c": 10.666}, "sites": [["Cs", "2c", "1/3", "2/3", 0.25], ["Tl", "2b", 0, 0, 0], ["Th", "2d", "2/3", "1/3", 0.25], ["Cl", "12i", 0.0738, 0.39, 0.6095]], "relaxed_in": "r²SCAN+rVV10", "before_relaxation": {"source": "a calculated one from the Alexandria database", "space_group": "P-31c", "cell": {"a": 8.269, "c": 11.994}, "sites": [["Cs", "2c", "1/3", "2/3", 0.25], ["Tl", "2b", 0, 0, 0], ["Th", "2d", "2/3", "1/3", 0.25], ["Cl", "12i", 0.0731, 0.39, 0.622]]}}, "values": {"formation_energy_eV_per_atom": -2.21, "energy_above_hull_meV_per_atom": 89, "cohesive_energy_eV_per_atom": 4.14, "band_gap_eV": 4.21, "gap_is_direct": true, "least_direct_gap_eV": 4.21, "density_g_per_cm3": 4.07, "volume_Å3_per_atom": 35.46, "magnetic_order": "none", "formation_energy_with_spin_orbit_eV_per_atom": -2.188, "band_gap_with_spin_orbit_eV": 4.02, "least_direct_gap_with_spin_orbit_eV": 4.02, "dimensions_of_bonding": 3, "is_polar": false, "nearest_neighbours_Å": {"Th–Cl": 2.69, "Tl–Cl": 3.2, "Cs–Cl": 3.51}, "neighbours": {"Cs": "6 Cl at 3.51 Å", "Tl": "6 Cl at 3.20 Å", "Th": "6 Cl at 2.69 Å [ThCl₆ octahedron, angles 84 to 92°]", "Cl": "1 Th at 2.69 Å, 1 Tl at 3.20 Å and 1 Cs at 3.51 Å"}, "lowest_mixture_of_other_formulas": [{"formula": "Cs2ThCl6", "space_group": "Cmcm", "share_of_atoms": 0.5, "formation_energy_eV_per_atom": -2.572, "structure_is_from": "our own calculations"}, {"formula": "Tl2ThCl6", "space_group": "C2/c", "share_of_atoms": 0.5, "formation_energy_eV_per_atom": -2.025, "structure_is_by_analogy": true}], "energy_above_that_mixture_meV_per_atom": 89}, "notes_on_the_results": {"notes": ["Through its 6 Cl, Tl shares corners with 6 Th. Through its 6 Cl, Th shares corners with 6 Tl. That count leaves out Cs.", "No moments survive from a start with parallel spins.", "The band gap is direct, at Γ."], "on_the_method": {"known_error": "On compounds with a large volume per atom in our tests, it missed measured formation enthalpies by 0.06 eV per atom and volumes by 1.7% on average. Its competing phases and elements may have used any of our builds. Put on one zero, their energies agreed within 0.13 meV per atom in nine of ten, but about one magnetic run in fifty ended in another state."}}, "run_times": {"relaxation_and_ground_state": ["The learned potential PET-MAD, first guess at the structure, which DFT may not use (18 atoms): 13 s on 4 vCPUs (AMD EPYC).", "Our DFT code, r²SCAN+rVV10 single point, 2 runs (18 atoms): 15 s (12 k-points) and 40 s (18 k-points, spin-polarised) on 4 vCPUs (Intel Xeon).", "Our DFT code, r²SCAN+rVV10 relaxation, 3 runs (18 atoms): from 11 s (3×3×3 k-mesh, 2 steps) to 27 s (81 k-points, 2 steps) on 16 vCPUs (Intel Xeon), summing to 53 s.", "Our DFT code, r²SCAN+rVV10 single point with band energies (18 atoms, 3×3×3 k-mesh, bands at 32 k-points): 14 s on 16 vCPUs (Intel Xeon).", "Our DFT code, r²SCAN+rVV10 single point with band energies (18 atoms, 3×3×3 k-mesh, bands at 3 k-points): 22 s on 4 vCPUs (Intel Xeon).", "Our DFT code, r²SCAN+rVV10+SOC single point with band energies, 2 runs (18 atoms, 12 k-points): 23 s (bands at 8 k-points) and 25 s (with a search for the band edges over many further k-points) on 16 vCPUs (Intel Xeon).", "Together these used 37 vCPU-minutes."]}}